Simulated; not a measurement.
{"series": "The ions of ScX, in the gas", "what_changes": "the ligand X", "about": "These values are gathered from the members' own records, and the series may have further members that aren't given here. A pair of members is compared in the methods that have both. The methods disagree on it if two put it in opposite orders, each by more than any stated margin, and it's otherwise too close to tell if one is within that margin. Signs are counted likewise. A percentage is null where the mean size is within the margin. Agreement between methods doesn't show that they're right.", "quantities": [{"quantity": "the vertical ionisation energy, in eV", "methods_and_checks": ["Single points in PySCF, in a triple-zeta basis with diffuse functions (quadruple zeta for CCSD(T)), on ωB97X-D3(BJ) structures, with a shared spin–orbit shift and, unless the value is vertical, zero-point energy. A member may never have been made. The check that follows covers only the members that are marked as within it. On 24 measured vertical ionisation energies of transition metals' compounds (d⁰ and d¹⁰ halides and oxides, metallocenes and two carbonyls), ωB97M-V is off by a mean of 0.22 eV (2.3%), which passes the limit of 5% that was set beforehand, as do its trends."], "members": [{"member": "ScCp (X = Cp)", "ωB97M-V": 5.38, "PBE0-D3(BJ)": 5.51, "r²SCAN-D4": 5.54, "B2GP-PLYP-D3(BJ)": 5.5, "CCSD(T)": 5.58}, {"member": "Sc(MeCp) (X = MeCp, methylcyclopentadienyl)", "ωB97M-V": 5.29, "PBE0-D3(BJ)": 5.42, "r²SCAN-D4": 5.44, "B2GP-PLYP-D3(BJ)": 5.41, "CCSD(T)": 5.5}, {"member": "ScH (X = H)", "note": "The methods disagree on the spin of ScH: the triplet is lower in PBE0-D3(BJ) and r²SCAN-D4, by up to 0.02 eV. The relaxed ScH is taken as the singlet in every method. The lowest state of ScH⁺ at the neutral's structure differs from the neutral's by more than one electron's orbital, so a spectrum's first strong band may be another's. Its own record has more doubts.", "ωB97M-V": 6.21, "PBE0-D3(BJ)": 6.22, "r²SCAN-D4": 6.34, "B2GP-PLYP-D3(BJ)": 6.25, "CCSD(T)": 6.45}, {"member": "ScMe (X = Me)", "note": "The lowest state of ScMe⁺ at the neutral's structure differs from the neutral's by more than one electron's orbital, so a spectrum's first strong band may be another's. In ωB97M-V, ScMe is a mixture of spins (⟨S²⟩ is 0.18, against 0.00 for a pure singlet), and no energy is corrected for that.", "ωB97M-V": 6.13, "PBE0-D3(BJ)": 6.08, "r²SCAN-D4": 6.07, "B2GP-PLYP-D3(BJ)": 6.21, "CCSD(T)": 6.46}, {"member": "ScF (X = F)", "note": "The lowest state of ScF⁺ at the neutral's structure differs from the neutral's by more than one electron's orbital, so a spectrum's first strong band may be another's. In ωB97M-V, ScF is a mixture of spins (⟨S²⟩ is 0.35, against 0.00 for a pure singlet), and no energy is corrected for that.", "ωB97M-V": 6.46, "PBE0-D3(BJ)": 6.43, "r²SCAN-D4": 6.46, "B2GP-PLYP-D3(BJ)": 6.56, "CCSD(T)": 6.77}, {"member": "ScCl (X = Cl)", "note": "The methods disagree on the spin of ScCl: the triplet is lower in PBE0-D3(BJ) and r²SCAN-D4, by up to 0.09 eV. The relaxed ScCl is taken as the singlet in every method. The lowest state of ScCl⁺ at the neutral's structure differs from the neutral's by more than one electron's orbital, so a spectrum's first strong band may be another's. Its own record has more doubts.", "ωB97M-V": 6.47, "PBE0-D3(BJ)": 6.43, "r²SCAN-D4": 6.49, "B2GP-PLYP-D3(BJ)": 6.51, "CCSD(T)": 6.68}, {"member": "ScBr (X = Br)", "note": "The methods disagree on the spin of ScBr: the singlet is lower in ωB97M-V, by up to 0.06 eV. The relaxed ScBr is taken as the triplet in every method.", "ωB97M-V": 6.42, "PBE0-D3(BJ)": 6.55, "r²SCAN-D4": 6.58, "B2GP-PLYP-D3(BJ)": 6.5, "CCSD(T)": 6.54}, {"member": "ScI (X = I)", "note": "The methods disagree on the spin of ScI: the singlet is lower in ωB97M-V, by up to 0.03 eV. The relaxed ScI is taken as the triplet in every method.", "ωB97M-V": 6.36, "PBE0-D3(BJ)": 6.46, "r²SCAN-D4": 6.52, "B2GP-PLYP-D3(BJ)": 6.41, "CCSD(T)": 6.45}, {"member": "Sc(NH2) (X = NH2, amido)", "note": "ωB97M-V is 0.42 eV from CCSD(T) for this value, so the main value is unsure. In the reference determinant of CCSD(T), Sc(NH2) is a mixture of spins (⟨S²⟩ is 0.28, against 0.00 for a pure singlet), which makes CCSD(T) and B2GP-PLYP-D3(BJ) less sure.", "ωB97M-V": 6.06, "PBE0-D3(BJ)": 5.95, "r²SCAN-D4": 5.87, "B2GP-PLYP-D3(BJ)": 6.18, "CCSD(T)": 6.48}, {"member": "Sc(OH) (X = OH, hydroxo)", "note": "ωB97M-V is 0.39 eV from CCSD(T) for this value, so the main value is unsure. The lowest state of Sc(OH)⁺ at the neutral's structure differs from the neutral's by more than one electron's orbital, so a spectrum's first strong band may be another's. Its own record has more doubts.", "ωB97M-V": 6.15, "PBE0-D3(BJ)": 6.08, "r²SCAN-D4": 6.03, "B2GP-PLYP-D3(BJ)": 6.28, "CCSD(T)": 6.54}, {"member": "Sc(OMe) (X = OMe, methoxo)", "note": "ωB97M-V is 0.42 eV from CCSD(T) for this value, so the main value is unsure. The lowest state of Sc(OMe)⁺ at the neutral's structure differs from the neutral's by more than one electron's orbital, so a spectrum's first strong band may be another's. Its own record has more doubts.", "ωB97M-V": 6.12, "PBE0-D3(BJ)": 5.97, "r²SCAN-D4": 5.88, "B2GP-PLYP-D3(BJ)": 6.26, "CCSD(T)": 6.54}, {"member": "Sc(SH) (X = SH, sulfanyl)", "note": "The methods disagree on the spin of Sc(SH): the triplet is lower in PBE0-D3(BJ) and r²SCAN-D4, by up to 0.03 eV. The relaxed Sc(SH) is taken as the singlet in every method. In ωB97M-V, Sc(SH) is a mixture of spins (⟨S²⟩ is 0.35, against 0.00 for a pure singlet), and no energy is corrected for that.", "ωB97M-V": 6.32, "PBE0-D3(BJ)": 6.25, "r²SCAN-D4": 6.24, "B2GP-PLYP-D3(BJ)": 6.35, "CCSD(T)": 6.49}], "agreement": {"margin": 0.05, "all methods": {"on_each_member's_sign": {"agree": 12, "disagree": 0}, "on_each_pair's_order": {"agree": 38, "disagree": 9, "too_close_to_tell": 19}}, "PBE0-D3(BJ) against ωB97M-V": {"on_each_member's_sign": {"agree": 12, "disagree": 0}, "on_each_pair's_order": {"agree": 55, "disagree": 0, "too_close_to_tell": 11}, "mean_difference": -0.00167, "mean_absolute_difference_as_percent_of_the_mean_size": 1.4, "mean_absolute_difference_in_changes_between_members_as_percent_of_their_mean_size": 28.4}, "r²SCAN-D4 against ωB97M-V": {"on_each_member's_sign": {"agree": 12, "disagree": 0}, "on_each_pair's_order": {"agree": 55, "disagree": 2, "too_close_to_tell": 9}, "mean_difference": 0.0075, "mean_absolute_difference_as_percent_of_the_mean_size": 2.0, "mean_absolute_difference_in_changes_between_members_as_percent_of_their_mean_size": 41.6}, "B2GP-PLYP-D3(BJ) against ωB97M-V": {"on_each_member's_sign": {"agree": 12, "disagree": 0}, "on_each_pair's_order": {"agree": 55, "disagree": 0, "too_close_to_tell": 11}, "mean_difference": 0.0875, "mean_absolute_difference_as_percent_of_the_mean_size": 1.4, "mean_absolute_difference_in_changes_between_members_as_percent_of_their_mean_size": 11.3}, "CCSD(T) against ωB97M-V": {"on_each_member's_sign": {"agree": 12, "disagree": 0}, "on_each_pair's_order": {"agree": 41, "disagree": 4, "too_close_to_tell": 21}, "mean_difference": 0.259, "mean_absolute_difference_as_percent_of_the_mean_size": 4.2, "mean_absolute_difference_in_changes_between_members_as_percent_of_their_mean_size": 32.7}}}, {"quantity": "the adiabatic ionisation energy, in eV", "methods_and_checks": ["Single points in PySCF, in a triple-zeta basis with diffuse functions (quadruple zeta for CCSD(T)), on ωB97X-D3(BJ) structures, with a shared spin–orbit shift and, unless the value is vertical, zero-point energy. A member may never have been made. Each ion has the lowest form that any start reached. Other isomers weren't searched for, and may lie lower. The check that follows covers only the members that are marked as within it. On 23 measured adiabatic ionisation energies of transition metals' compounds (small oxides, carbonyls, Cp compounds and three monofluorides), ωB97M-V is off by a mean of 0.22 eV (2.9%), which passes the limit of 5% that was set beforehand, as do its trends."], "members": [{"member": "ScCp (X = Cp)", "ωB97M-V": 5.33, "PBE0-D3(BJ)": 5.45, "r²SCAN-D4": 5.5, "B2GP-PLYP-D3(BJ)": 5.46, "CCSD(T)": 5.51}, {"member": "Sc(MeCp) (X = MeCp, methylcyclopentadienyl)", "ωB97M-V": 5.26, "PBE0-D3(BJ)": 5.36, "r²SCAN-D4": 5.41, "B2GP-PLYP-D3(BJ)": 5.38, "CCSD(T)": 5.44}, {"member": "ScH (X = H)", "note": "The methods disagree on the spin of ScH: the triplet is lower in PBE0-D3(BJ) and r²SCAN-D4, by up to 0.02 eV. The relaxed ScH is taken as the singlet in every method. In ωB97M-V, ScH is a mixture of spins (⟨S²⟩ is 0.34, against 0.00 for a pure singlet), and no energy is corrected for that.", "ωB97M-V": 6.22, "PBE0-D3(BJ)": 6.23, "r²SCAN-D4": 6.34, "B2GP-PLYP-D3(BJ)": 6.26, "CCSD(T)": 6.46}, {"member": "ScMe (X = Me)", "note": "In ωB97M-V, ScMe is a mixture of spins (⟨S²⟩ is 0.18, against 0.00 for a pure singlet), and no energy is corrected for that.", "ωB97M-V": 6.12, "PBE0-D3(BJ)": 6.08, "r²SCAN-D4": 6.07, "B2GP-PLYP-D3(BJ)": 6.21, "CCSD(T)": 6.45}, {"member": "ScF (X = F)", "note": "It's within the check. In ωB97M-V, ScF is a mixture of spins (⟨S²⟩ is 0.35, against 0.00 for a pure singlet), and no energy is corrected for that.", "ωB97M-V": 6.46, "PBE0-D3(BJ)": 6.42, "r²SCAN-D4": 6.48, "B2GP-PLYP-D3(BJ)": 6.56, "CCSD(T)": 6.77}, {"member": "ScCl (X = Cl)", "note": "The methods disagree on the spin of ScCl: the triplet is lower in PBE0-D3(BJ) and r²SCAN-D4, by up to 0.09 eV. The relaxed ScCl is taken as the singlet in every method. In ωB97M-V, ScCl is a mixture of spins (⟨S²⟩ is 0.41, against 0.00 for a pure singlet), and no energy is corrected for that.", "ωB97M-V": 6.47, "PBE0-D3(BJ)": 6.42, "r²SCAN-D4": 6.5, "B2GP-PLYP-D3(BJ)": 6.51, "CCSD(T)": 6.68}, {"member": "ScBr (X = Br)", "note": "The methods disagree on the spin of ScBr: the singlet is lower in ωB97M-V, by up to 0.06 eV. The relaxed ScBr is taken as the triplet in every method.", "ωB97M-V": 6.37, "PBE0-D3(BJ)": 6.48, "r²SCAN-D4": 6.54, "B2GP-PLYP-D3(BJ)": 6.46, "CCSD(T)": 6.49}, {"member": "ScI (X = I)", "note": "The methods disagree on the spin of ScI: the singlet is lower in ωB97M-V, by up to 0.03 eV. The relaxed ScI is taken as the triplet in every method. In r²SCAN-D4, ScI⁺ slid away from the electronic state that it started in.", "ωB97M-V": 6.34, "PBE0-D3(BJ)": 6.44, "r²SCAN-D4": 6.45, "B2GP-PLYP-D3(BJ)": 6.4, "CCSD(T)": 6.45}, {"member": "Sc(NH2) (X = NH2, amido)", "note": "ωB97M-V is 0.42 eV from CCSD(T) for this value, so the main value is unsure. In the reference determinant of CCSD(T), Sc(NH2) is a mixture of spins (⟨S²⟩ is 0.28, against 0.00 for a pure singlet), which makes CCSD(T) and B2GP-PLYP-D3(BJ) less sure.", "ωB97M-V": 6.07, "PBE0-D3(BJ)": 5.95, "r²SCAN-D4": 5.87, "B2GP-PLYP-D3(BJ)": 6.19, "CCSD(T)": 6.49}, {"member": "Sc(OH) (X = OH, hydroxo)", "note": "ωB97M-V is 0.39 eV from CCSD(T) for this value, so the main value is unsure. In ωB97M-V, Sc(OH) is a mixture of spins (⟨S²⟩ is 0.17, against 0.00 for a pure singlet), and no energy is corrected for that.", "ωB97M-V": 6.17, "PBE0-D3(BJ)": 6.1, "r²SCAN-D4": 6.13, "B2GP-PLYP-D3(BJ)": 6.29, "CCSD(T)": 6.56}, {"member": "Sc(OMe) (X = OMe, methoxo)", "note": "ωB97M-V is 0.42 eV from CCSD(T) for this value, so the main value is unsure. In the reference determinant of CCSD(T), Sc(OMe) is a mixture of spins (⟨S²⟩ is 0.22, against 0.00 for a pure singlet), which makes CCSD(T) and B2GP-PLYP-D3(BJ) less sure.", "ωB97M-V": 6.13, "PBE0-D3(BJ)": 6.04, "r²SCAN-D4": 5.88, "B2GP-PLYP-D3(BJ)": 6.26, "CCSD(T)": 6.55}, {"member": "Sc(SH) (X = SH, sulfanyl)", "note": "The methods disagree on the spin of Sc(SH): the triplet is lower in PBE0-D3(BJ) and r²SCAN-D4, by up to 0.03 eV. The relaxed Sc(SH) is taken as the singlet in every method. In ωB97M-V, Sc(SH) is a mixture of spins (⟨S²⟩ is 0.35, against 0.00 for a pure singlet), and no energy is corrected for that.", "ωB97M-V": 6.33, "PBE0-D3(BJ)": 6.25, "r²SCAN-D4": 6.24, "B2GP-PLYP-D3(BJ)": 6.36, "CCSD(T)": 6.5}], "agreement": {"margin": 0.05, "all methods": {"on_each_member's_sign": {"agree": 12, "disagree": 0}, "on_each_pair's_order": {"agree": 34, "disagree": 11, "too_close_to_tell": 21}}, "PBE0-D3(BJ) against ωB97M-V": {"on_each_member's_sign": {"agree": 12, "disagree": 0}, "on_each_pair's_order": {"agree": 52, "disagree": 2, "too_close_to_tell": 12}, "mean_difference": -0.00417, "mean_absolute_difference_as_percent_of_the_mean_size": 1.3, "mean_absolute_difference_in_changes_between_members_as_percent_of_their_mean_size": 24.6}, "r²SCAN-D4 against ωB97M-V": {"on_each_member's_sign": {"agree": 12, "disagree": 0}, "on_each_pair's_order": {"agree": 51, "disagree": 2, "too_close_to_tell": 13}, "mean_difference": 0.0117, "mean_absolute_difference_as_percent_of_the_mean_size": 1.9, "mean_absolute_difference_in_changes_between_members_as_percent_of_their_mean_size": 40.0}, "B2GP-PLYP-D3(BJ) against ωB97M-V": {"on_each_member's_sign": {"agree": 12, "disagree": 0}, "on_each_pair's_order": {"agree": 54, "disagree": 0, "too_close_to_tell": 12}, "mean_difference": 0.0892, "mean_absolute_difference_as_percent_of_the_mean_size": 1.5, "mean_absolute_difference_in_changes_between_members_as_percent_of_their_mean_size": 10.5}, "CCSD(T) against ωB97M-V": {"on_each_member's_sign": {"agree": 12, "disagree": 0}, "on_each_pair's_order": {"agree": 39, "disagree": 6, "too_close_to_tell": 21}, "mean_difference": 0.257, "mean_absolute_difference_as_percent_of_the_mean_size": 4.2, "mean_absolute_difference_in_changes_between_members_as_percent_of_their_mean_size": 32.3}}}, {"quantity": "the adiabatic electron affinity, in eV", "methods_and_checks": ["Single points in PySCF, in a triple-zeta basis with diffuse functions (quadruple zeta for CCSD(T)), on ωB97X-D3(BJ) structures, with a shared spin–orbit shift and, unless the value is vertical, zero-point energy. A member may never have been made. Each ion has the lowest form that any start reached. Other isomers weren't searched for, and may lie lower. The check that follows covers only the members that are marked as within it. On 36 measured adiabatic electron affinities of transition metals' compounds (mostly oxides and carbonyls, with only two halides), ωB97M-V is off by a mean of 0.20 eV (9.8%), which passes the limit of 12% that was set beforehand, as do its trends."], "members": [{"member": "ScCp (X = Cp)", "ωB97M-V": 0.66, "PBE0-D3(BJ)": 0.54, "r²SCAN-D4": 0.53, "B2GP-PLYP-D3(BJ)": 0.63, "CCSD(T)": 0.82}, {"member": "Sc(MeCp) (X = MeCp, methylcyclopentadienyl)", "ωB97M-V": 0.67, "PBE0-D3(BJ)": 0.54, "r²SCAN-D4": 0.53, "B2GP-PLYP-D3(BJ)": 0.61, "CCSD(T)": 0.82}, {"member": "ScH (X = H)", "note": "The methods disagree on the spin of ScH: the triplet is lower in PBE0-D3(BJ) and r²SCAN-D4, by up to 0.02 eV. The relaxed ScH is taken as the singlet in every method. In ωB97M-V, ScH is a mixture of spins (⟨S²⟩ is 0.34, against 0.00 for a pure singlet), and no energy is corrected for that.", "ωB97M-V": 0.63, "PBE0-D3(BJ)": 0.74, "r²SCAN-D4": 0.71, "B2GP-PLYP-D3(BJ)": 0.65, "CCSD(T)": 0.69}, {"member": "ScMe (X = Me)", "note": "In ωB97M-V, ScMe is a mixture of spins (⟨S²⟩ is 0.18, against 0.00 for a pure singlet), and no energy is corrected for that.", "ωB97M-V": 0.56, "PBE0-D3(BJ)": 0.65, "r²SCAN-D4": 0.6, "B2GP-PLYP-D3(BJ)": 0.53, "CCSD(T)": 0.55}, {"member": "ScF (X = F)", "note": "In ωB97M-V, ScF is a mixture of spins (⟨S²⟩ is 0.35, against 0.00 for a pure singlet), and no energy is corrected for that.", "ωB97M-V": 0.81, "PBE0-D3(BJ)": 0.89, "r²SCAN-D4": 0.79, "B2GP-PLYP-D3(BJ)": 0.77, "CCSD(T)": 0.76}, {"member": "ScCl (X = Cl)", "note": "The methods disagree on the spin of ScCl: the triplet is lower in PBE0-D3(BJ) and r²SCAN-D4, by up to 0.09 eV. The relaxed ScCl is taken as the singlet in every method. In ωB97M-V, ScCl is a mixture of spins (⟨S²⟩ is 0.41, against 0.00 for a pure singlet), and no energy is corrected for that.", "ωB97M-V": 1.1, "PBE0-D3(BJ)": 1.14, "r²SCAN-D4": 1.02, "B2GP-PLYP-D3(BJ)": 1.12, "CCSD(T)": 1.16}, {"member": "ScBr (X = Br)", "note": "The methods disagree on the spin of ScBr: the singlet is lower in ωB97M-V, by up to 0.06 eV. The relaxed ScBr is taken as the triplet in every method.", "ωB97M-V": 1.25, "PBE0-D3(BJ)": 1.11, "r²SCAN-D4": 1.02, "B2GP-PLYP-D3(BJ)": 1.21, "CCSD(T)": 1.4}, {"member": "ScI (X = I)", "note": "The methods disagree on the spin of ScI: the singlet is lower in ωB97M-V, by up to 0.03 eV. The relaxed ScI is taken as the triplet in every method.", "ωB97M-V": 1.35, "PBE0-D3(BJ)": 1.19, "r²SCAN-D4": 1.1, "B2GP-PLYP-D3(BJ)": 1.29, "CCSD(T)": 1.48}, {"member": "Sc(NH2) (X = NH2, amido)", "note": "In the reference determinant of CCSD(T), Sc(NH2) is a mixture of spins (⟨S²⟩ is 0.28, against 0.00 for a pure singlet), which makes CCSD(T) and B2GP-PLYP-D3(BJ) less sure.", "ωB97M-V": 0.43, "PBE0-D3(BJ)": 0.53, "r²SCAN-D4": 0.49, "B2GP-PLYP-D3(BJ)": 0.41, "CCSD(T)": 0.36}, {"member": "Sc(OH) (X = OH, hydroxo)", "note": "In ωB97M-V, Sc(OH) is a mixture of spins (⟨S²⟩ is 0.17, against 0.00 for a pure singlet), and no energy is corrected for that.", "ωB97M-V": 0.48, "PBE0-D3(BJ)": 0.59, "r²SCAN-D4": 0.53, "B2GP-PLYP-D3(BJ)": 0.42, "CCSD(T)": 0.39}, {"member": "Sc(OMe) (X = OMe, methoxo)", "note": "In the reference determinant of CCSD(T), Sc(OMe) is a mixture of spins (⟨S²⟩ is 0.22, against 0.00 for a pure singlet), which makes CCSD(T) and B2GP-PLYP-D3(BJ) less sure.", "ωB97M-V": 0.42, "PBE0-D3(BJ)": 0.54, "r²SCAN-D4": 0.5, "B2GP-PLYP-D3(BJ)": 0.32, "CCSD(T)": 0.28}, {"member": "Sc(SH) (X = SH, sulfanyl)", "note": "The methods disagree on the spin of Sc(SH): the triplet is lower in PBE0-D3(BJ) and r²SCAN-D4, by up to 0.03 eV. The relaxed Sc(SH) is taken as the singlet in every method. In ωB97M-V, Sc(SH) is a mixture of spins (⟨S²⟩ is 0.35, against 0.00 for a pure singlet), and no energy is corrected for that.", "ωB97M-V": 1.01, "PBE0-D3(BJ)": 1.05, "r²SCAN-D4": 0.95, "B2GP-PLYP-D3(BJ)": 1.04, "CCSD(T)": 1.13}], "agreement": {"margin": 0.05, "all methods": {"on_each_member's_sign": {"agree": 12, "disagree": 0}, "on_each_pair's_order": {"agree": 47, "disagree": 6, "too_close_to_tell": 13}}, "PBE0-D3(BJ) against ωB97M-V": {"on_each_member's_sign": {"agree": 12, "disagree": 0}, "on_each_pair's_order": {"agree": 50, "disagree": 2, "too_close_to_tell": 14}, "mean_difference": 0.0117, "mean_absolute_difference_as_percent_of_the_mean_size": 13.2, "mean_absolute_difference_in_changes_between_members_as_percent_of_their_mean_size": 33.5}, "r²SCAN-D4 against ωB97M-V": {"on_each_member's_sign": {"agree": 12, "disagree": 0}, "on_each_pair's_order": {"agree": 51, "disagree": 2, "too_close_to_tell": 13}, "mean_difference": -0.05, "mean_absolute_difference_as_percent_of_the_mean_size": 13.0, "mean_absolute_difference_in_changes_between_members_as_percent_of_their_mean_size": 36.8}, "B2GP-PLYP-D3(BJ) against ωB97M-V": {"on_each_member's_sign": {"agree": 12, "disagree": 0}, "on_each_pair's_order": {"agree": 61, "disagree": 0, "too_close_to_tell": 5}, "mean_difference": -0.0308, "mean_absolute_difference_as_percent_of_the_mean_size": 5.4, "mean_absolute_difference_in_changes_between_members_as_percent_of_their_mean_size": 11.9}, "CCSD(T) against ωB97M-V": {"on_each_member's_sign": {"agree": 12, "disagree": 0}, "on_each_pair's_order": {"agree": 58, "disagree": 2, "too_close_to_tell": 6}, "mean_difference": 0.0392, "mean_absolute_difference_as_percent_of_the_mean_size": 12.7, "mean_absolute_difference_in_changes_between_members_as_percent_of_their_mean_size": 33.5}}}, {"quantity": "the peak of the total cross section for ionisation by electrons, in Å²", "methods_and_checks": ["The binary-encounter-Bethe (BEB) model, on PySCF's Hartree–Fock orbitals with its threshold moved to DFT's ionisation energy, or on G₀W₀'s levels from ωB97X-D3(BJ). Both have core potentials beyond Ne. On 1 measured peak cross section of a transition metal's compound, BEB on Hartree–Fock's levels is off by 0.30 Å² (2.0%), but that is too few to judge."], "members": [{"member": "ScCp (X = Cp)", "BEB on Hartree–Fock's levels": 15.6, "BEB on G₀W₀'s levels": 17.3}, {"member": "Sc(MeCp) (X = MeCp, methylcyclopentadienyl)", "BEB on Hartree–Fock's levels": 18.2, "BEB on G₀W₀'s levels": 20.4}, {"member": "ScH (X = H)", "note": "The methods disagree on the spin of ScH: the triplet is lower in PBE0-D3(BJ) and r²SCAN-D4, by up to 0.02 eV. The relaxed ScH is taken as the singlet in every method. In ωB97M-V, ScH is a mixture of spins (⟨S²⟩ is 0.34, against 0.00 for a pure singlet), and no energy is corrected for that.", "BEB on Hartree–Fock's levels": 6.33, "BEB on G₀W₀'s levels": 6.16}, {"member": "ScMe (X = Me)", "note": "In ωB97M-V, ScMe is a mixture of spins (⟨S²⟩ is 0.18, against 0.00 for a pure singlet), and no energy is corrected for that.", "BEB on Hartree–Fock's levels": 8.85, "BEB on G₀W₀'s levels": 9.13}, {"member": "ScF (X = F)", "note": "In ωB97M-V, ScF is a mixture of spins (⟨S²⟩ is 0.35, against 0.00 for a pure singlet), and no energy is corrected for that.", "BEB on Hartree–Fock's levels": 5.9, "BEB on G₀W₀'s levels": 5.99}, {"member": "ScCl (X = Cl)", "note": "The methods disagree on the spin of ScCl: the triplet is lower in PBE0-D3(BJ) and r²SCAN-D4, by up to 0.09 eV. The relaxed ScCl is taken as the singlet in every method. In ωB97M-V, ScCl is a mixture of spins (⟨S²⟩ is 0.41, against 0.00 for a pure singlet), and no energy is corrected for that.", "BEB on Hartree–Fock's levels": 8.5, "BEB on G₀W₀'s levels": 8.8}, {"member": "ScBr (X = Br)", "note": "The methods disagree on the spin of ScBr: the singlet is lower in ωB97M-V, by up to 0.06 eV. The relaxed ScBr is taken as the triplet in every method.", "BEB on Hartree–Fock's levels": 9.18, "BEB on G₀W₀'s levels": 9.89}, {"member": "ScI (X = I)", "note": "The methods disagree on the spin of ScI: the singlet is lower in ωB97M-V, by up to 0.03 eV. The relaxed ScI is taken as the triplet in every method.", "BEB on Hartree–Fock's levels": 10.7, "BEB on G₀W₀'s levels": 11.4}, {"member": "Sc(NH2) (X = NH2, amido)", "note": "In the reference determinant of CCSD(T), Sc(NH2) is a mixture of spins (⟨S²⟩ is 0.28, against 0.00 for a pure singlet), which makes CCSD(T) and B2GP-PLYP-D3(BJ) less sure.", "BEB on Hartree–Fock's levels": 8.32, "BEB on G₀W₀'s levels": 8.51}, {"member": "Sc(OH) (X = OH, hydroxo)", "note": "In ωB97M-V, Sc(OH) is a mixture of spins (⟨S²⟩ is 0.17, against 0.00 for a pure singlet), and no energy is corrected for that.", "BEB on Hartree–Fock's levels": 7.2, "BEB on G₀W₀'s levels": 7.4}, {"member": "Sc(OMe) (X = OMe, methoxo)", "note": "In the reference determinant of CCSD(T), Sc(OMe) is a mixture of spins (⟨S²⟩ is 0.22, against 0.00 for a pure singlet), which makes CCSD(T) and B2GP-PLYP-D3(BJ) less sure.", "BEB on Hartree–Fock's levels": 9.5, "BEB on G₀W₀'s levels": 10.2}, {"member": "Sc(SH) (X = SH, sulfanyl)", "note": "Hartree–Fock's electronic state is only partly like DFT's, so the sum on its levels is rougher than usual. The methods disagree on the spin of Sc(SH): the triplet is lower in PBE0-D3(BJ) and r²SCAN-D4, by up to 0.03 eV. The relaxed Sc(SH) is taken as the singlet in every method. Its own record has more doubts.", "BEB on Hartree–Fock's levels": 9.2, "BEB on G₀W₀'s levels": 10.1}], "agreement": {"BEB on G₀W₀'s levels against BEB on Hartree–Fock's levels": {"on_each_member's_sign": {"agree": 12, "disagree": 0}, "on_each_pair's_order": {"agree": 66, "disagree": 0}, "mean_difference": 0.65, "mean_absolute_difference_as_percent_of_the_mean_size": 6.9, "mean_absolute_difference_in_changes_between_members_as_percent_of_their_mean_size": 19.8}}}, {"quantity": "the mean static electronic polarisability, in Å³", "methods_and_checks": ["ωB97M-V without its VV10 term, in PySCF, with all electrons in x2c-TZVPPall and diffuse functions. The polarisability is the electronic part alone, from the dipole in small static fields. The check that follows covers only the members that are marked as within it. On 16 measured polarisabilities (of hydrides, halides, three metallocenes and OsO4), ωB97M-V is off by a mean of 0.31 Å³ (3.6%), which passes the limit of 6% that was set beforehand, as do its trends."], "members": [{"member": "ScCp (X = Cp)", "ωB97M-V": 24.1}, {"member": "Sc(MeCp) (X = MeCp, methylcyclopentadienyl)", "ωB97M-V": 26.1}, {"member": "ScH (X = H)", "note": "The methods disagree on the spin of ScH: the triplet is lower in PBE0-D3(BJ) and r²SCAN-D4, by up to 0.02 eV. The relaxed ScH is taken as the singlet in every method. In ωB97M-V, ScH is a mixture of spins (⟨S²⟩ is 0.34, against 0.00 for a pure singlet), and no energy is corrected for that.", "ωB97M-V": 15.0}, {"member": "ScMe (X = Me)", "note": "In ωB97M-V, ScMe is a mixture of spins (⟨S²⟩ is 0.18, against 0.00 for a pure singlet), and no energy is corrected for that.", "ωB97M-V": 17.4}, {"member": "ScF (X = F)", "note": "In ωB97M-V, ScF is a mixture of spins (⟨S²⟩ is 0.35, against 0.00 for a pure singlet), and no energy is corrected for that.", "ωB97M-V": 13.6}, {"member": "ScCl (X = Cl)", "note": "The methods disagree on the spin of ScCl: the triplet is lower in PBE0-D3(BJ) and r²SCAN-D4, by up to 0.09 eV. The relaxed ScCl is taken as the singlet in every method. In ωB97M-V, ScCl is a mixture of spins (⟨S²⟩ is 0.41, against 0.00 for a pure singlet), and no energy is corrected for that.", "ωB97M-V": 15.6}, {"member": "ScBr (X = Br)", "note": "The methods disagree on the spin of ScBr: the singlet is lower in ωB97M-V, by up to 0.06 eV. The relaxed ScBr is taken as the triplet in every method.", "ωB97M-V": 18.6}, {"member": "ScI (X = I)", "note": "The methods disagree on the spin of ScI: the singlet is lower in ωB97M-V, by up to 0.03 eV. The relaxed ScI is taken as the triplet in every method.", "ωB97M-V": 20.9}, {"member": "Sc(NH2) (X = NH2, amido)", "note": "In the reference determinant of CCSD(T), Sc(NH2) is a mixture of spins (⟨S²⟩ is 0.28, against 0.00 for a pure singlet), which makes CCSD(T) and B2GP-PLYP-D3(BJ) less sure.", "ωB97M-V": 17.1}, {"member": "Sc(OH) (X = OH, hydroxo)", "note": "In ωB97M-V, Sc(OH) is a mixture of spins (⟨S²⟩ is 0.17, against 0.00 for a pure singlet), and no energy is corrected for that.", "ωB97M-V": 15.8}, {"member": "Sc(OMe) (X = OMe, methoxo)", "note": "In the reference determinant of CCSD(T), Sc(OMe) is a mixture of spins (⟨S²⟩ is 0.22, against 0.00 for a pure singlet), which makes CCSD(T) and B2GP-PLYP-D3(BJ) less sure.", "ωB97M-V": 18.6}, {"member": "Sc(SH) (X = SH, sulfanyl)", "note": "The methods disagree on the spin of Sc(SH): the triplet is lower in PBE0-D3(BJ) and r²SCAN-D4, by up to 0.03 eV. The relaxed Sc(SH) is taken as the singlet in every method. In ωB97M-V, Sc(SH) is a mixture of spins (⟨S²⟩ is 0.35, against 0.00 for a pure singlet), and no energy is corrected for that.", "ωB97M-V": 17.6}]}]}